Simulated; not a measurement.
{"formula": "LiFe2I2Br6", "space_group": "P-1", "property": "relaxed structure and formation energy", "method": {"name": "r²SCAN+U+rVV10 (U = 2.5 eV on Fe)", "program": "dft", "known_error": "On oxides and halides with a U in our tests, it missed measured formation enthalpies by 0.03 eV per atom and volumes by 2% on average. Its competing phases and elements may have used any of our builds. Put on one zero, their energies agreed within 0.13 meV per atom in nine of ten, but about one magnetic run in fifty ended in another state."}, "notes": ["A learned potential took the relaxation's first steps, and DFT finished it. No distortion of lower symmetry was looked for, except any that an order of spins or orbitals brings, so the crystal may be unstable against one.", "The values with spin–orbit coupling rest on a further run, with no atom moved and the spins started along c. All the others leave it out.", "The hull is built from a list of measured and predicted phases of these elements, in the same method. Most of those were relaxed by a learned potential and then loosely by DFT, which in a few left the potential's cell as it was.", "The energies of the metals with a U, and of O₂, F₂ and Cl₂, each have a shift that is fitted to measured formation enthalpies.", "A label such as Br1 counts that element's sites, in the structure's order.", "The formation energy is relative to bcc Li, Fe's fitted energy, solid I₂ and solid Br₂.", "Our list of phases has no other structure of this formula, so none was compared.", "Its gap is called direct or indirect in the zone of the magnetic cell, which is twice as large as the crystal's primitive cell and folds its bands.", "In our tests on five chlorides and bromides, the gap in r²SCAN with a U was up to 1.5 eV too narrow.", "r²SCAN+U+rVV10 can choose the wrong magnetic order, or give one to a crystal that really has none."], "caution": "Some of these results are doubtful; see the notes after them.", "values": {"formation_energy_eV_per_atom": -0.651, "energy_above_hull_meV_per_atom": 138, "band_gap_eV": 0.6, "gap_is_direct": false, "least_direct_gap_eV": 0.91, "density_g_per_cm3": 3.78, "volume_Å3_per_atom": 34.03, "magnetic_order": "antiferromagnetic", "kind_of_order_is_decided_in_this_method": true, "net_moment_μB_per_formula_unit": 0.0, "formation_energy_with_spin_orbit_eV_per_atom": -0.649, "band_gap_with_spin_orbit_eV": 0.5, "dimensions_of_bonding": 3, "is_polar": false, "nearest_neighbours_Å": {"Fe–Br": 2.33, "Fe–I": 2.62, "Li–Br": 2.68}, "neighbours": {"Li": "6 Br (2 at 2.68, 2 at 2.75 and 2 at 2.78 Å) [LiBr₆ octahedron]", "Fe": "3 Br (1 at 2.33 and 2 at 2.34 Å) and 1 I at 2.62 Å [FeBr₃I tetrahedron, angles 103 to 113°]", "I": "1 Fe at 2.62 Å and 1 I at 3.20 Å (Fe–I–I 97°)", "Br1": "1 Fe at 2.33 Å and 1 Li at 2.78 Å", "Br2": "1 Fe at 2.34 Å and 1 Li at 2.75 Å", "Br3": "1 Fe at 2.34 Å and 1 Li at 2.68 Å"}, "lowest_mixture_of_other_formulas": [{"formula": "FeBr2", "space_group": "P-3m1", "share_of_atoms": 0.455, "formation_energy_eV_per_atom": -0.838, "structure_is_from": "the Materials Project"}, {"formula": "I3Br", "space_group": "Pmmn", "share_of_atoms": 0.242, "formation_energy_eV_per_atom": -0.052, "structure_is_by_analogy": true}, {"formula": "LiBr", "space_group": "Fm-3m", "share_of_atoms": 0.182, "formation_energy_eV_per_atom": -1.736, "structure_is_from": "the Materials Project"}, {"formula": "FeBr3", "space_group": "R-3", "share_of_atoms": 0.121, "formation_energy_eV_per_atom": -0.658, "structure_is_from": "the Materials Project"}], "energy_above_that_mixture_meV_per_atom": 138}, "structure": {"cell": {"a": 6.636, "b": 6.645, "c": 9.805, "alpha": 90.75, "beta": 91.72, "gamma": 119.94}, "sites": [["Li", "1a", 0, 0, 0], ["Fe", "2i", 0.3546, 0.6784, 0.2297], ["I", "2i", 0.3821, 0.6592, 0.4956], ["Br", "2i", 0.0114, 0.6815, 0.1758], ["Br", "2i", 0.313, 0.9806, 0.831], ["Br", "2i", 0.3478, 0.3406, 0.1532]], "relaxed_in": "r²SCAN+U+rVV10 (U = 2.5 eV on Fe)", "before_relaxation": {"source": "a calculated one from the Alexandria database", "space_group": "P-3", "cell": {"a": 6.75, "c": 10.185}, "sites": [["Li", "1a", 0, 0, 0], ["Fe", "2d", "1/3", "2/3", 0.2351], ["I", "2d", "1/3", "2/3", 0.4858], ["Br", "6g", 0.007, 0.3342, 0.1642]]}}, "notes_on_the_results": {"notes": ["The crystal's relaxation began in space group P-3 with 11 atoms in the primitive cell, and didn't keep that symmetry.", "Through its 6 Br, Li shares corners with 6 Fe. Through its 1 I and 3 Br, Fe shares corners with 3 Li.", "The pattern of the opposed spins is in doubt, since the order that was lowest in rougher runs seems to lack a change of structure by which the ground state gained.", "Against the structure on which the magnetic orders were first compared, the lowest one's relaxation strains the crystal by up to 2.6% and shifts atoms by up to 0.35 Å.", "Occupations of the d shells' natural orbitals, out of 1 for each spin, with U = 2.5 eV on Fe: Fe, majority 1.00 × 4, 0.99 and minority 0.28, 0.27 × 2, 0.14, 0.12."]}, "run_times": {"relaxation_and_ground_state": ["The learned potential PET-OMat, first guess at the structure, which DFT may not use (11 atoms): 9 s on 4 vCPUs (AMD EPYC).", "r²SCAN+U+rVV10 single point, 3 runs (11 atoms, 24 k-points, spin-polarised): 13 to 24 s each on 4 vCPUs (Intel Xeon), summing to 56 s.", "r²SCAN+U+rVV10 single point, 15 runs (spin-polarised): from 8 s (11 atoms, 81 k-points, light settings) to 2.4 min (22 atoms, 144 k-points) on 16 vCPUs, summing to 9.1 min.", "r²SCAN+U+rVV10 search for the lowest filling of the orbitals (11 atoms, 9 k-points, spin-polarised, light settings): 2.5 min on 4 vCPUs (Intel Xeon).", "r²SCAN+U+rVV10 relaxation, 4 runs (spin-polarised): from 33 s (11 atoms, 288 k-points, 2 steps) to 3.0 min (22 atoms, 48 k-points, 8 steps) on 16 vCPUs (Intel Xeon), summing to 5.0 min.", "r²SCAN+U+rVV10 single point (11 atoms, 81 k-points, light settings): 39 s on 4 vCPUs (Intel Xeon).", "r²SCAN+U+rVV10 single point with band energies, 3 runs (22 atoms, spin-polarised): from 61 s (18 k-points, bands at 13 k-points) to 2.1 min (144 k-points, bands at 112 k-points) on 16 vCPUs (Intel Xeon), summing to 4.3 min.", "r²SCAN+U+rVV10+SOC single point with band energies (22 atoms, 18 k-points, bands at 13 k-points): 81 s on 16 vCPUs (Intel Xeon).", "Together these used 5.6 vCPU-hours."]}}